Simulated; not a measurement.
{"formula": "KNaTlCl3", "space_group": "P2_1/m", "property": "electric field gradients and quadrupole couplings", "method": {"name": "r²SCAN+rVV10", "program": "dft", "known_error": "In our tests on 74 crystals, 83 quadrupole couplings of various elements lay typically 10% from the measured ones, and within 25% four times in five, though small ones can be far off."}, "notes": ["The gradients are for atoms at rest. Vzz is the tensor's principal value of largest size. A coupling is the size of eQVzz/h, for the isotope's tabulated quadrupole moment Q (Stone, IAEA, INDC(NDS)-0833, 2021). A site's number counts its element's sites in the structure's order.", "Spin–orbit coupling is left out, which can move the gradients at and beside Tl. In our tests it moved some heavy elements' by next to nothing, and Bi's in Bi₂Se₃ by over half.", "We haven't compared a gradient at Tl with measurement, so the known error doesn't cover it.", "The remaining notes are on the crystal's structure and ground state.", "Without spin–orbit coupling, the gap in r²SCAN+rVV10 of a halide of Tl or Pb is typically about 10% too narrow.", "With spin–orbit coupling a gap in r²SCAN+rVV10 is usually too narrow, so it needn't be nearer the real one than the gap without."], "caution": "Some of these results are doubtful; see the notes after them.", "values": {"sites": {"K": {"Vzz_1e21_V_per_m2": 0.53, "asymmetry": 0.55, "isotope": "39K", "quadrupole_coupling_size_MHz": 0.774, "highest_NQR_line_MHz": 0.406}, "Na": {"Vzz_1e21_V_per_m2": 0.87, "asymmetry": 0.81, "isotope": "23Na", "quadrupole_coupling_size_MHz": 2.19, "highest_NQR_line_MHz": 1.21}, "Tl": {"Vzz_1e21_V_per_m2": -10.5, "asymmetry": 0.25}, "Cl1": {"Vzz_1e21_V_per_m2": 1.26, "asymmetry": 0.49, "Vzz_axis": "at 54° to its shortest bond (to Na)", "isotope": "35Cl", "quadrupole_coupling_size_MHz": 2.49, "highest_NQR_line_MHz": 1.29}, "Cl2": {"Vzz_1e21_V_per_m2": 1.9, "asymmetry": 0.05, "Vzz_axis": "at 21° to its shortest bond (to Tl)", "isotope": "35Cl", "quadrupole_coupling_size_MHz": 3.76, "highest_NQR_line_MHz": 1.88}, "Cl3": {"Vzz_1e21_V_per_m2": -1.32, "asymmetry": 0.6, "Vzz_axis": "at 73° to its shortest bond (to Na)", "isotope": "35Cl", "quadrupole_coupling_size_MHz": 2.6, "highest_NQR_line_MHz": 1.38}}}, "structure": {"cell": {"a": 9.114, "b": 4.231, "c": 9.862, "beta": 91.74}, "sites": [["K", "2e", 0.1388, 0.25, 0.173], ["Na", "2e", 0.1305, 0.25, 0.5879], ["Tl", "2e", 0.6134, 0.25, 0.1808], ["Cl", "2e", 0.1235, 0.25, 0.8543], ["Cl", "2e", 0.623, 0.25, 0.8919], ["Cl", "2e", 0.8324, 0.25, 0.5657]], "relaxed_in": "r²SCAN+rVV10", "starting_structure": "a calculated one from the Alexandria database"}, "ground_state": {"method": "r²SCAN+rVV10", "program": "dft", "energy_above_hull_meV_per_atom": 98, "magnetic_order": "none"}, "notes_on_the_results": {"notes": ["By Löwdin's projections, Cl1's p orbital along the axis of Vzz holds 1.88 electrons, and the two across it 1.90 each on average; Cl2's p orbital along the axis of Vzz holds 1.81 electrons, and the two across it 1.87 each on average; Cl3's p orbital along the axis of Vzz holds 1.94 electrons, and the two across it 1.92 each on average. These counts move charge from anions to cations, so they compare only between sites with like neighbours, and to about 0.03 electron. In our tests an imbalance of under 0.2 electron followed the gradient poorly.", "Where the asymmetry is near 1, Vzz's sign and axis say little."]}, "run_times": {"this_property": ["r²SCAN+rVV10 single point with electric field gradients (12 atoms, 108 k-points): 11 s on 16 vCPUs (Intel Xeon).", "r²SCAN+rVV10 single point (12 atoms, 108 k-points): 33 s on 16 vCPUs (Intel Xeon).", "Together these used 12 vCPU-minutes."]}}